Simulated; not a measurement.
{"formula": "Ca2PdZn4Si3", "space_group": "P-4m2", "property": "orbital make-up of the electronic states", "method": {"name": "r²SCAN, with Löwdin's projections of the states", "program": "our DFT code", "known_error": "In our tests on 61 crystals, our DFT code and VASP agreed within 0.05 eV on a centre and 1 point on a share nine times in ten, but another choice of orbitals often changes a share by 10 to 60% of itself, and typically moves a centre by 0.1 eV, or by 0.3 for an early metal's d and 0.7 for a metal's p."}, "notes": ["Our DFT code projects the states on free atoms' orbitals, made orthogonal by Löwdin's method, and our own script averages over energy, so counts and shares are approximate.", "A shell's centre is the mean energy of the middle 80% of its filled states, over all its element's atoms, and its marks are the means around their 10% and 90% points. Its count includes its share of the bonds, so a formally empty shell has one too.", "In our tests against measurement (in arXiv:1505.05245 and arXiv:2007.11150), r²SCAN put the d states of Zn and Cd 1.6 to 3.2 eV too high.", "Energies are from the Fermi level, and states are counted down to −12 eV, or −17 for Zn 3d and Si 3p. A shell may have gaps between its marks, so its centre is a mean and needn't be a level. Weight in a distant band can pull a mark far out, and the centre too.", "Densities of states are of both spins, and are converged to about 5%, except beside narrow peaks and in dips. Those at the Fermi level are averaged over about 0.1 eV, so beside a steep edge they take in its tail.", "The rest of the states lies in shells that aren't named, such as most elements' outer s, or in no orbital, as between the atoms. Most metals' empty p shells aren't projected on, so their neighbours' counts and shares take in part of that weight.", "The empty d shell of Ca is projected on for the shares, and not for the counts.", "The d shell of Ca is wide enough to take in part of the neighbours' states, so its weight at the Fermi level can be too high."], "values": {"filled_shells": {"Pd 4d": {"electrons_per_atom": 9.5, "centre_eV": -3.07, "lower_mark_eV": -4.9, "upper_mark_eV": -1.7}, "Zn 3d": {"electrons_per_atom": 10.0, "centre_eV": -7.69, "lower_mark_eV": -8.1, "upper_mark_eV": -7.3}, "Si 3p": {"electrons_per_atom": 4.0, "centre_eV": -2.95, "lower_mark_eV": -6.5, "upper_mark_eV": -0.7}}, "states_at_the_fermi_level_per_eV_per_atom": 0.29, "mean_states_per_eV_per_atom_in_ranges_from_the_fermi_level": {"−1.5 to 0 eV": 0.37, "−0.3 to 0 eV": 0.35, "0 to 0.3 eV": 0.25, "0 to 1.5 eV": 0.22}, "shares_at_the_fermi_level_percent": {"Si 3p": 29, "Ca 3d": 25, "Pd 4d": 6, "Zn 3d": 2, "the rest": 38}, "states_at_the_fermi_level_per_eV_per_atom_of_its_element": {"Ca 3d": 0.37, "Pd 4d": 0.18, "Zn 3d": 0.011, "Si 3p": 0.28}}, "structure": {"cell": {"a": 4.08, "c": 10.662}, "sites": [["Ca", "2g", 0, 0.5, 0.2492], ["Pd", "1a", 0, 0, 0], ["Zn", "1c", 0.5, 0.5, 0.5], ["Zn", "1d", 0, 0, 0.5], ["Zn", "2g", 0, 0.5, 0.8615], ["Si", "1b", 0.5, 0.5, 0], ["Si", "2g", 0, 0.5, 0.6371]], "relaxed_in": "r²SCAN", "starting_structure": "a calculated one from the Alexandria database"}, "ground_state": {"method": "r²SCAN", "program": "our DFT code", "energy_above_hull_meV_per_atom": 81, "magnetic_order": "none"}, "notes_on_the_results": {"notes": ["Within 1.5 eV of the Fermi level the density of states, per eV and atom and averaged over about 0.1 eV, is highest (0.40) at −1.40 eV. Within 1.5 eV of the Fermi level it is lowest (0.14) at +1.15 eV."]}, "run_times": {"this_property": ["Our DFT code, r²SCAN single point with density of states, 2 runs (10 atoms, 324 k-points, 1,792-point k-mesh for the density of states): 38 to 41 s each on 16 vCPUs (Intel Xeon).", "Of these, the runs added for the analysis of the shells (methods run: r²SCAN) used 10 vCPU-minutes.", "Of these, the runs added for the analysis of the Fermi level (methods run: r²SCAN) used 11 vCPU-minutes.", "A calculation may also rest on runs that weren't added for it."]}}